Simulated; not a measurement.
{"formula": "LaNiTeO6", "space_group": "C2", "property": "relaxed structure and formation energy", "method": {"name": "r²SCAN+U (U = 2.4 eV on Ni)", "program": "dft", "known_error": "On oxides and halides with a U in our tests, it missed measured formation enthalpies by 0.03 eV per atom and volumes by 1% on average. Its competing phases and elements may have used any of our builds. Put on one zero, their energies agreed within 0.13 meV per atom in nine of ten, but about one magnetic run in fifty ended in another state."}, "notes": ["A learned potential took the relaxation's first steps, and DFT finished it. No distortion of lower symmetry was looked for, except any that an order of spins or orbitals brings, so the crystal may be unstable against one.", "The values with spin–orbit coupling rest on a further run, with no atom moved and the spins started along c. All the others leave it out.", "The hull is built from a list of measured and predicted phases of these elements, in the same method. Most of those were relaxed by a learned potential and then loosely by DFT, which in a few left the potential's cell as it was.", "The energies of the metals with a U, and of O₂, F₂ and Cl₂, each have a shift that is fitted to measured formation enthalpies.", "A label such as O1 counts that element's sites, in the structure's order.", "Our list of phases has no other structure of this formula, so none was compared.", "In our tests on oxides, the gap in r²SCAN with a U missed measured ones by 0.5 eV on average, and was about as often too wide as too narrow.", "r²SCAN+U can choose the wrong magnetic order, or give one to a crystal that really has none."], "caution": "Some of these results are doubtful; see the notes after them.", "structure": {"cell": {"a": 5.211, "b": 8.67, "c": 5.25, "beta": 91.53}, "sites": [["La", "2a", 0, 0, 0], ["Ni", "2b", 0, 0.6725, 0.5], ["Te", "2b", 0, 0.336, 0.5], ["O", "4c", 0.1257, 0.509, 0.7034], ["O", "4c", 0.1738, 0.1968, 0.7231], ["O", "4c", 0.1887, 0.8226, 0.6947]], "relaxed_in": "r²SCAN+U (U = 2.4 eV on Ni)", "before_relaxation": {"source": "a calculated one from the Alexandria database", "space_group": "C2", "cell": {"a": 5.266, "b": 8.773, "c": 5.254, "beta": 91.37}, "sites": [["La", "2a", 0, 0, 0], ["Ni", "2b", 0, 0.6705, 0.5], ["Te", "2b", 0, 0.3339, 0.5], ["O", "4c", 0.1258, 0.5065, 0.7065], ["O", "4c", 0.1735, 0.1937, 0.7244], ["O", "4c", 0.1879, 0.8208, 0.6982]]}}, "values": {"formation_energy_eV_per_atom": -1.981, "energy_above_hull_meV_per_atom": 0, "band_gap_eV": 0.88, "gap_is_direct": false, "least_direct_gap_eV": 1.03, "density_g_per_cm3": 5.9, "volume_Å3_per_atom": 13.17, "magnetic_order": "ferromagnetic", "kind_of_order_is_decided_in_this_method": false, "net_moment_μB_per_formula_unit": 1.0, "formation_energy_with_spin_orbit_eV_per_atom": -1.973, "band_gap_with_spin_orbit_eV": 0.89, "dimensions_of_bonding": 3, "is_polar": true, "nearest_neighbours_Å": {"Ni–O": 1.88, "Te–O": 1.9, "La–O": 2.43}, "neighbours": {"La": "6 O (2 at 2.43, 2 at 2.45 and 2 at 2.46 Å) [LaO₆ octahedron, angles 84 to 102°]", "Ni": "6 O (2 at 1.88, 2 at 1.91 and 2 at 2.10 Å) [NiO₆ octahedron, uneven bonds, angles 80 to 97°]", "Te": "6 O (2 at 1.90 and 4 at 1.94 Å) [TeO₆ octahedron, angles 79 to 101°]", "O1": "1 Ni at 1.88 Å, 1 Te at 1.94 Å (Ni–O–Te 99°) and 1 La at 2.46 Å", "O2": "1 Te at 1.90 Å, 1 Ni at 2.10 Å (Te–O–Ni 96°) and 1 La at 2.43 Å", "O3": "1 Ni at 1.91 Å, 1 Te at 1.94 Å (Ni–O–Te 101°) and 1 La at 2.45 Å"}, "shortest_distances_of_other_pairs_Å": {"La–Ni": 3.87}, "lowest_mixture_of_other_formulas": [{"formula": "La2TeO6", "space_group": "P2_12_12_1", "share_of_atoms": 0.5, "formation_energy_eV_per_atom": -2.84, "structure_is_from": "the Materials Project"}, {"formula": "Ni3TeO6", "space_group": "R3", "share_of_atoms": 0.278, "formation_energy_eV_per_atom": -1.263, "structure_is_from": "the Materials Project"}, {"formula": "NiTeO4", "space_group": "P2_1/c", "share_of_atoms": 0.167, "formation_energy_eV_per_atom": -1.219, "structure_is_from": "the Materials Project"}, {"formula": "O2", "share_of_atoms": 0.056}], "energy_above_that_mixture_meV_per_atom": -7}, "notes_on_the_results": {"notes": ["Through its 6 O, La shares corners with 6 Ni and 6 Te. Through its 6 O, Ni shares edges with 3 Te, and corners with 6 La. Through its 6 O, Te shares edges with 3 Ni, and corners with 6 La.", "The formation energy is relative to double hcp La, Ni's fitted energy, trigonal Te and O₂'s fitted energy.", "The relaxed crystal is itself among the listed phases, one from Alexandria.", "The magnetic order is undecided, since the lowest states are too close to rank with confidence.", "The gap depends on the order: in r²SCAN+U and on the same k-points, another state, with opposed spins and no net moment, has a gap that is 0.11 eV wider.", "Occupations of the d shells' natural orbitals, out of 1 for each spin, with U = 2.4 eV on Ni: Ni, majority 1.00 × 3, 0.99, 0.59 and minority 1.00 × 2, 0.99, 0.35, 0.23.", "The electrons with a U may settle in several states, and this is the lowest that a search found in this cell.", "The band gap is indirect, from a point near k = (0.16, 0, 0.02) to the zone-boundary point k = (0, 1, 0.5). Both edges of the gap belong to the majority spin. The least direct gap within one spin lies at the zone-boundary point k = (0, 1, 0.5). Here k is in the reciprocal axes of the conventional cell."]}, "run_times": {"relaxation_and_ground_state": ["The learned potential PET-OMat, first guess at the structure, which DFT may not use (9 atoms): 9 s on 4 vCPUs (AMD EPYC).", "r²SCAN+U single point, 12 runs (9 atoms): from 9 s (45 k-points, spin-polarised, light settings) to 23 s (192 k-points, spin-polarised, light settings) on 4 vCPUs (AMD EPYC), summing to 3.4 min.", "r²SCAN+U single point, 9 runs (spin-polarised): from 10 s (18 atoms, 96 k-points, light settings) to 69 s (36 atoms, 96 k-points) on 16 vCPUs (AMD EPYC), summing to 3.2 min.", "r²SCAN+U search for the lowest filling of the orbitals, 3 runs (9 atoms, 3×3×3 k-mesh, spin-polarised, light settings): 11 to 30 s each on 4 vCPUs (AMD EPYC), summing to 63 s.", "r²SCAN+U relaxation, 4 runs (spin-polarised): from 16 s (9 atoms, 384 k-points, 2 steps) to 24 s (9 atoms, 180 k-points, 9 steps) on 16 vCPUs (AMD EPYC), summing to 80 s.", "r²SCAN+U single point with band energies, 2 runs (9 atoms, 384 k-points, spin-polarised): 21 s (bands at 25 k-points) and 30 s (bands at 303 k-points) on 16 vCPUs.", "r²SCAN+U single point with band energies (9 atoms, 5×5×5 k-mesh, bands at 17 k-points, spin-polarised): 28 s on 4 vCPUs (AMD EPYC).", "r²SCAN+U+SOC single point with band energies (9 atoms, 5×5×5 k-mesh, bands at 17 k-points): 63 s on 16 vCPUs (AMD EPYC).", "Together these used 2.0 vCPU-hours."]}}